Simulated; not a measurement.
{"formula": "CaYRu4", "space_group": "F-43m", "property": "plasma frequency and Fermi velocity", "method": {"name": "r²SCAN", "program": "The DFT code and BoltzTraP2 26.3.1", "known_error": "In our tests on 28 metals, its plasma frequencies missed the measured ones by 13% in the median and were mostly too high, most of all in the magnets Fe and FeSn, at 1.7 and 2.6 times the measured."}, "notes": ["BoltzTraP2 interpolated the bands from 73 irreducible k-points. The sums over the Fermi surface are at 300 K, without spin–orbit coupling. The plasma frequency is Drude's, unscreened. All electrons are taken to have one mean free path λ, which isn't calculated. Correlations that make electrons heavier are left out.", "These are the figures of the magnetic order that is given, and can change much with that order.", "The remaining notes are on the crystal's structure and ground state.", "r²SCAN can give a metal moments that are too large, or that the real one lacks, and can choose the wrong order."], "caution": "The crystal's structure or ground state is in some doubt; see the notes after the results.", "values": {"plasma_frequency_eV": 5.2, "rms_fermi_velocity_1e5_m_per_s": 4.51, "resistivity_times_mean_free_path_1e-16_ohm_m2": 8.88, "spin_polarisation_of_current_percent": -2}, "structure": {"cell": {"a": 7.54}, "sites": [["Ca", "4a", 0, 0, 0], ["Y", "4c", 0.25, 0.25, 0.25], ["Ru", "16e", 0.625, 0.625, 0.625]], "relaxed_in": "r²SCAN", "starting_structure": "a calculated one from the Alexandria database"}, "ground_state": {"method": "r²SCAN", "program": "dft", "energy_above_hull_meV_per_atom": 59, "magnetic_order": "ferromagnetic"}, "notes_on_the_results": {"notes": ["The mean plasma frequency is 3.63 eV for the majority spin and 3.72 eV for the minority spin, which add in squares. In these sums the two spins have 0.41 and 0.50 states per eV and atom, with root-mean-square velocities of 4.72 and 4.34 × 10⁵ m/s. With one relaxation time, the current's spin polarisation is 2%, in favour of the minority spin.", "The remaining notes are on the crystal's structure and ground state.", "The ground state leaves out spin–orbit coupling, which is strong on Ru, and can change or remove the moments, and with them the order and any gap."]}, "run_times": {"this_property": ["r²SCAN single point with band energies, 2 runs (6 atoms, 1,024 k-points, spin-polarised): 29 s (bands at 35 k-points) and 39 s (bands at 73 k-points) on 4 vCPUs (Intel Xeon).", "r²SCAN single point with band energies (6 atoms, 1,024 k-points, bands at 320 k-points, spin-polarised): 23 s on 16 vCPUs (AMD EPYC).", "BoltzTraP2, band interpolation and Boltzmann transport, 2 runs (6 atoms, 14 bands): 12 s (73 irreducible k-points) and 13 s (35 irreducible k-points) on 4 vCPUs (AMD EPYC).", "Together these used 12 vCPU-minutes."]}}